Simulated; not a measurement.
{"formula": "BiPtTe", "space_group": "Pmn2_1", "property": "orbital make-up of the electronic states", "method": {"name": "r²SCAN+rVV10, with Löwdin's projections of the states", "program": "our DFT code", "known_error": "In our tests on 61 crystals, our DFT code and VASP agreed within 0.05 eV on a centre and 1 point on a share nine times in ten, but another choice of orbitals often changes a share by 10 to 60% of itself, and typically moves a centre by 0.1 eV, or by 0.3 for an early metal's d and 0.7 for a metal's p."}, "notes": ["Our DFT code projects the states on free atoms' orbitals, made orthogonal by Löwdin's method, and our own script averages over energy, so counts and shares are approximate.", "A shell's centre is the mean energy of the middle 80% of its filled states, over all its element's atoms, and its marks are the means around their 10% and 90% points. Its count includes its share of the bonds, so a formally empty shell has one too.", "Energies are from the Fermi level, and states are counted down to −12 eV, or −17 for Bi 6s, Bi 6p, Te 5s and Te 5p. A shell may have gaps between its marks, so its centre is a mean and needn't be a level. Weight in a distant band can pull a mark far out, and the centre too.", "Densities of states are of both spins, and are converged to about 5%, except beside narrow peaks and in dips. Those at the Fermi level are averaged over about 0.1 eV, so beside a steep edge they take in its tail.", "The rest of the states lies in shells that aren't named, such as most elements' outer s, or in no orbital, as between the atoms. Most metals' empty p shells aren't projected on, so their neighbours' counts and shares take in part of that weight.", "These states are calculated without spin–orbit coupling, which would split Bi 6p, Pt 5d and Te 5p."], "values": {"filled_shells": {"Bi 6s": {"electrons_per_atom": 1.9, "centre_eV": -11.32, "lower_mark_eV": -13.0, "upper_mark_eV": -5.7}, "Bi 6p": {"electrons_per_atom": 3.0, "centre_eV": -3.68, "lower_mark_eV": -7.1, "upper_mark_eV": -1.2}, "Pt 5d": {"electrons_per_atom": 9.0, "centre_eV": -3.85, "lower_mark_eV": -5.5, "upper_mark_eV": -2.1}, "Te 5s": {"electrons_per_atom": 1.9, "centre_eV": -12.11, "lower_mark_eV": -13.3, "upper_mark_eV": -6.7}, "Te 5p": {"electrons_per_atom": 4.2, "centre_eV": -3.95, "lower_mark_eV": -6.4, "upper_mark_eV": -1.1}}, "states_at_the_fermi_level_per_eV_per_atom": 0.51, "mean_states_per_eV_per_atom_in_ranges_from_the_fermi_level": {"−1.5 to 0 eV": 0.35, "−0.3 to 0 eV": 0.47, "0 to 0.3 eV": 0.51, "0 to 1.5 eV": 0.44}, "shares_at_the_fermi_level_percent": {"Te 5p": 34, "Pt 5d": 30, "Bi 6p": 20, "Bi 6s": 7, "Te 5s": 3, "the rest": 6}, "states_at_the_fermi_level_per_eV_per_atom_of_its_element": {"Bi 6s": 0.1, "Bi 6p": 0.31, "Pt 5d": 0.47, "Te 5s": 0.053, "Te 5p": 0.52}}, "structure": {"cell": {"a": 4.226, "b": 5.54, "c": 6.677}, "sites": [["Bi", "2a", 0, 0.0267, 0], ["Pt", "2a", 0, 0.2582, 0.3679], ["Te", "2a", 0, 0.4678, 0.7334]], "relaxed_in": "r²SCAN+rVV10", "starting_structure": "a calculated one from the Alexandria database"}, "ground_state": {"method": "r²SCAN+rVV10", "program": "our DFT code", "energy_above_hull_meV_per_atom": 15, "magnetic_order": "none"}, "notes_on_the_results": {"notes": ["Within 1.5 eV of the Fermi level the density of states, per eV and atom and averaged over about 0.1 eV, is highest (0.74) at +1.40 eV. Within 1.5 eV of the Fermi level it is lowest (0.22) at +0.55 eV.", "The remaining notes are on the crystal's structure and ground state.", "The crystal lies 15 meV per atom above another structure of this formula, one from the Materials Project in space group P2_13."]}, "run_times": {"this_property": ["Our DFT code, r²SCAN+rVV10 single point with density of states (6 atoms, 378 k-points, 1,920-point k-mesh for the density of states): 41 s on 16 vCPUs (Intel Xeon)."]}}